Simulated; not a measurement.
{"material": "amorphous Si₀.₆Hf₀.₄O₁.₇₁N₀.₁₉ on Si₃Ge", "family": "amorphous insulators on silicon, germanium and other cubic channels", "design": {"channel": "Si3Ge", "host": "Si", "guest": "Hf", "share": 0.4, "nitrogen": 0.1}, "what": "one periodic stack of amorphous Si₀.₆Hf₀.₄O₁.₇₁N₀.₁₉ and Si₃Ge(001), with two interfaces", "formula": "Hf17Ge24N10O87Si90", "method": "A stack is periodic, with two abrupt interfaces on Si₃Ge(001), and has no native oxide, interlayer, hydrogen or fixed charge. The insulator has just enough extra anions to take the electrons of the faces' cut bonds. The channel is an unstrained, ordered cell of eight atoms, and not a random alloy. The insulator was melted and quenched between the faces by the learned potential PET-MAD, with every mass set to 25 u, under restraints that keep the channel whole, its back bonds free of anions, the anions apart and the film unpolarised. Then r²SCAN relaxed it for up to about eight steps at one k-point, with the channel's inner planes held, and lined up the two sides by the potentials at their atoms. The insulator's edges are medians over 6 cells of the glass alone, which PET-MAD quenched and r²SCAN relaxed. They are from PBE0 with 1/ε∞ of exact exchange, in one snapshot of PET-MAD's zero-point and 300 K vibrations. The channel's edges are HSE06's at r²SCAN's lattice, with the valence edge raised as spin–orbit coupling raises r²SCAN's. The code is our DFT code, but for the channel's lattice and spin–orbit shift and the glass's ε∞, which are VASP's.", "check_against_measurements": {"summary": "This method failed its check, against internal photoemission from one group on 12 channels and photoemission from seven groups on silicon. Between channels, a change in the insulator's conduction edge over the channel's valence edge was 0.68 eV off (root mean square), where 0.5 was allowed and predicting no change gives 0.70. A change of insulator was 0.69 eV off for electrons, against 0.64, and 0.87 for holes, against 0.92. Without silica, both were about twice as far off as predicting no change. Against internal photoemission, the conduction edges of insulators other than silica lay 0.5 eV too low on silicon, on average, and 0.5 eV too high on germanium. Barriers for holes were 0.7 eV too high on average, and Al₂O₃'s and HfO₂'s on silicon 0.9 to 2.3 eV too high. Nine of the alloy channels weren't compared, SiGe among them. The channel's gap, which the barrier for electrons subtracts, is unchecked, as are the density, the permittivity and the bonds.", "properties": {}}, "caveats": ["The potential feels no long-range field, and it sets where the ions near the interface end up, and so the interface's dipole. Melting eight pairs again in r²SCAN moved their mean barriers by up to 0.7 eV, and the standard errors leave that out.", "A stack has a gap if r²SCAN gives it over 0.3 eV at its one k-point. The others are averaged in, and the mean is unsound if they are the majority.", "By our own rule, a cell is partly crystallised if its cations' strongest Bragg peak is over half a perfect crystal's. Glassy ones have 0.15 to 0.4 of it, and some lie between.", "The hybrid's gaps of these glasses can miss those of real films by about 2 eV either way. Silica's is 9.9 eV against a measured 8.9 (Afanas'ev and Stesmans, 2000)."], "against_photoemission": "This very pair wasn't compared. In the check's Si₀.₆Hf₀.₄O₂ on Si, the insulator's conduction edge over the channel's valence edge is 0.28 eV above one group's measured value, and the barrier for holes is 1.22 eV above one group's measured value. Nitrogen moves the valence edge, and this design may miss by another amount.", "this_stack": {"electron_barrier_ev": 2.649, "hole_barrier_ev": 3.602, "r2scan_gap_at_one_k_point_ev": 0.024}, "mean_of_all_stacks": {"electron_barrier_ev": 2.358, "hole_barrier_ev": 3.893, "percent_with_a_gap": 70.0}, "partly_crystallised": false, "strongest_bragg_peak_of_the_cations": 0.237, "mean_atom_of_the_channel_faces": {"bonds_to_insulator_anions": 1.938, "bonds_to_insulator_cations": 0.062, "bonds_along_the_face": 0.0, "share_with_under_four_bonds": 0.062}, "largest_force_left_ev_angstrom": 0.104, "quench_ps": 13.8, "structure_from_learned_potential": {"lattice_angstrom": [[10.99, 0.0, 0.0], [0.0, 10.99, 0.0], [0.0, 0.0, 31.032]], "sites_fractional": [["Si", 0.027, 0.0289, 0.4469], ["Si", 0.2352, 0.2168, 0.4363], ["Si", 0.9774, 0.4889, 0.4461], ["Si", 0.2858, 0.7995, 0.4437], ["Si", 0.4959, 0.9961, 0.4477], ["Si", 0.7859, 0.2767, 0.4527], ["Si", 0.5141, 0.5187, 0.4549], ["Si", 0.7267, 0.7156, 0.4533], ["Ge", 0.1201, 0.3742, 0.4012], ["Si", 0.3831, 0.1168, 0.396], ["Ge", 0.1252, 0.8811, 0.4003], ["Si", 0.3822, 0.6327, 0.4055], ["Ge", 0.6243, 0.3731, 0.4079], ["Si", 0.8827, 0.1352, 0.4032], ["Ge", 0.63, 0.8691, 0.4059], ["Si", 0.8664, 0.623, 0.4018], ["Si", 0.9994, 0.2513, 0.3543], ["Ge", 0.2511, 0.999, 0.3521], ["Si", 0.9973, 0.7482, 0.3572], ["Ge", 0.2532, 0.505, 0.3579], ["Si", 0.5036, 0.2527, 0.3563], ["Ge", 0.7538, 0.002, 0.3587], ["Si", 0.5031, 0.7511, 0.3568], ["Ge", 0.7454, 0.4971, 0.3561], ["Si", 0.1236, 0.1264, 0.3099], ["Si", 0.3764, 0.3736, 0.3099], ["Si", 0.1236, 0.6264, 0.3099], ["Si", 0.3764, 0.8736, 0.3099], ["Si", 0.6236, 0.1264, 0.3099], ["Si", 0.8764, 0.3736, 0.3099], ["Si", 0.6236, 0.6264, 0.3099], ["Si", 0.8764, 0.8736, 0.3099], ["Si", 0.9986, 0.0014, 0.2666], ["Si", 0.2514, 0.2486, 0.2666], ["Si", 0.9986, 0.5014, 0.2666], ["Si", 0.2514, 0.7486, 0.2666], ["Si", 0.4986, 0.0014, 0.2666], ["Si", 0.7514, 0.2486, 0.2666], ["Si", 0.4986, 0.5014, 0.2666], ["Si", 0.7514, 0.7486, 0.2666], ["Ge", 0.1236, 0.3736, 0.2223], ["Si", 0.3764, 0.1264, 0.2223], ["Ge", 0.1236, 0.8736, 0.2223], ["Si", 0.3764, 0.6264, 0.2223], ["Ge", 0.6236, 0.3736, 0.2223], ["Si", 0.8764, 0.1264, 0.2223], ["Ge", 0.6236, 0.8736, 0.2223], ["Si", 0.8764, 0.6264, 0.2223], ["Si", 0.9986, 0.2486, 0.1771], ["Ge", 0.2514, 0.0014, 0.1771], ["Si", 0.9986, 0.7486, 0.1771], ["Ge", 0.2514, 0.5014, 0.1771], ["Si", 0.4986, 0.2486, 0.1771], ["Ge", 0.7514, 0.0014, 0.1771], ["Si", 0.4986, 0.7486, 0.1771], ["Ge", 0.7514, 0.5014, 0.1771], ["Si", 0.1236, 0.1264, 0.1328], ["Si", 0.3764, 0.3736, 0.1328], ["Si", 0.1236, 0.6264, 0.1328], ["Si", 0.3764, 0.8736, 0.1328], ["Si", 0.6236, 0.1264, 0.1328], ["Si", 0.8764, 0.3736, 0.1328], ["Si", 0.6236, 0.6264, 0.1328], ["Si", 0.8764, 0.8736, 0.1328], ["Si", 0.9999, 0.9958, 0.0889], ["Si", 0.2495, 0.2513, 0.0896], ["Si", 0.997, 0.5026, 0.0879], ["Si", 0.2492, 0.7526, 0.0908], ["Si", 0.5008, 0.9984, 0.0891], ["Si", 0.7522, 0.2445, 0.0931], ["Si", 0.4975, 0.5019, 0.0909], ["Si", 0.7533, 0.7472, 0.0865], ["Ge", 0.1205, 0.3692, 0.0438], ["Si", 0.3765, 0.1287, 0.0476], ["Ge", 0.1194, 0.8654, 0.0429], ["Si", 0.3736, 0.6287, 0.0491], ["Ge", 0.6203, 0.3654, 0.0525], ["Si", 0.8677, 0.1176, 0.049], ["Ge", 0.6222, 0.8691, 0.0428], ["Si", 0.878, 0.6264, 0.0392], ["Si", 0.9713, 0.2522, 0.0062], ["Ge", 0.2598, 0.9961, 0.0016], ["Si", 0.0016, 0.7493, 0.9915], ["Ge", 0.2155, 0.5431, 0.0065], ["Si", 0.5202, 0.2299, 0.0056], ["Ge", 0.7319, 0.0179, 0.9975], ["Si", 0.468, 0.7684, 0.0029], ["Ge", 0.7591, 0.462, 0.0046], ["Si", 0.22, 0.7855, 0.54], ["Si", 0.7281, 0.7114, 0.8768], ["O", 0.2144, 0.2726, 0.9717], ["O", 0.3633, 0.0941, 0.874], ["Si", 0.4796, 0.7687, 0.907], ["Si", 0.1096, 0.5428, 0.5243], ["O", 0.7585, 0.214, 0.5994], ["O", 0.2148, 0.4948, 0.8479], ["O", 0.6608, 0.144, 0.7334], ["Si", 0.7315, 0.2404, 0.6959], ["O", 0.7514, 0.6581, 0.8295], ["O", 0.2168, 0.771, 0.489], ["O", 0.4026, 0.2233, 0.7287], ["O", 0.1322, 0.8332, 0.6425], ["O", 0.8022, 0.218, 0.8104], ["O", 0.3634, 0.2731, 0.6463], ["Si", 0.9082, 0.4175, 0.8704], ["Si", 0.819, 0.4559, 0.7074], ["O", 0.0709, 0.5614, 0.6445], ["O", 0.5972, 0.7935, 0.5627], ["O", 0.5931, 0.2808, 0.675], ["N", 0.0913, 0.8495, 0.563], ["O", 0.4913, 0.2651, 0.825], ["Si", 0.9896, 0.6836, 0.8953], ["Hf", 0.37, 0.1308, 0.8131], ["O", 0.5469, 0.2533, 0.5792], ["Hf", 0.7637, 0.6983, 0.7684], ["Si", 0.3101, 0.9828, 0.9009], ["O", 0.6034, 0.7941, 0.879], ["O", 0.3298, 0.2733, 0.4712], ["O", 0.6182, 0.1319, 0.9895], ["O", 0.6489, 0.5616, 0.6226], ["O", 0.094, 0.7092, 0.8606], ["Si", 0.4581, 0.2167, 0.6801], ["Si", 0.8516, 0.3349, 0.5271], ["O", 0.1237, 0.1235, 0.8602], ["O", 0.9873, 0.9782, 0.8993], ["O", 0.3479, 0.8258, 0.5601], ["N", 0.9448, 0.4166, 0.8168], ["O", 0.508, 0.0303, 0.7977], ["N", 0.1226, 0.8726, 0.732], ["Si", 0.3317, 0.3683, 0.5102], ["Si", 0.262, 0.5591, 0.7257], ["O", 0.97, 0.9732, 0.4905], ["Si", 0.8803, 0.9088, 0.9262], ["O", 0.0406, 0.2695, 0.7647], ["O", 0.7838, 0.3743, 0.6638], ["O", 0.0323, 0.9341, 0.8123], ["O", 0.3886, 0.8972, 0.4613], ["Hf", 0.0279, 0.6746, 0.5979], ["O", 0.7699, 0.9906, 0.5567], ["O", 0.5116, 0.7204, 0.9561], ["Hf", 0.214, 0.248, 0.7321], ["Si", 0.3242, 0.3487, 0.9507], ["O", 0.566, 0.6801, 0.7672], ["O", 0.0031, 0.0332, 0.6131], ["Si", 0.5011, 0.5479, 0.7706], ["O", 0.7993, 0.7682, 0.4948], ["O", 0.8626, 0.7488, 0.5911], ["O", 0.7487, 0.5754, 0.7206], ["O", 0.8803, 0.3607, 0.9925], ["Si", 0.0661, 0.4431, 0.6752], ["O", 0.2651, 0.3075, 0.7977], ["O", 0.2454, 0.0681, 0.7702], ["O", 0.5502, 0.9256, 0.7121], ["N", 0.7949, 0.3303, 0.7403], ["O", 0.2392, 0.0359, 0.9443], ["Si", 0.9958, 0.8819, 0.7637], ["Hf", 0.2647, 0.6844, 0.8346], ["O", 0.0098, 0.1639, 0.9672], ["O", 0.49, 0.0186, 0.5719], ["O", 0.6669, 0.4306, 0.9595], ["O", 0.2919, 0.3221, 0.9001], ["Hf", 0.6422, 0.2581, 0.784], ["N", 0.8902, 0.3873, 0.4752], ["O", 0.034, 0.3144, 0.653], ["Hf", 0.9323, 0.1999, 0.6153], ["N", 0.8583, 0.7786, 0.8971], ["O", 0.4054, 0.5319, 0.7312], ["O", 0.1977, 0.5962, 0.7727], ["O", 0.4176, 0.5554, 0.8144], ["O", 0.3751, 0.6869, 0.8855], ["O", 0.9583, 0.276, 0.5576], ["O", 0.7648, 0.3883, 0.881], ["Hf", 0.6768, 0.738, 0.6182], ["O", 0.7689, 0.4271, 0.5567], ["O", 0.3167, 0.4899, 0.9646], ["O", 0.3581, 0.8059, 0.7999], ["Hf", 0.3886, 0.4048, 0.8507], ["Si", 0.4798, 0.8693, 0.5797], ["Hf", 0.3786, 0.1643, 0.5934], ["Si", 0.1228, 0.9515, 0.6045], ["O", 0.2033, 0.439, 0.5124], ["O", 0.1657, 0.1086, 0.6968], ["O", 0.047, 0.6931, 0.9454], ["O", 0.621, 0.6168, 0.4698], ["O", 0.9252, 0.8702, 0.9759], ["O", 0.9987, 0.3284, 0.8972], ["N", 0.1875, 0.4282, 0.712], ["Si", 0.9008, 0.2997, 0.7825], ["Si", 0.2002, 0.8082, 0.6892], ["O", 0.1903, 0.6422, 0.5548], ["O", 0.6917, 0.603, 0.9091], ["O", 0.7487, 0.8341, 0.67], ["O", 0.5247, 0.4357, 0.8905], ["O", 0.3641, 0.8712, 0.9999], ["O", 0.4443, 0.4631, 0.499], ["Si", 0.2152, 0.996, 0.7255], ["O", 0.9356, 0.7493, 0.7691], ["O", 0.5585, 0.0599, 0.489], ["O", 0.9026, 0.9764, 0.7418], ["O", 0.5905, 0.4333, 0.7759], ["Hf", 0.6672, 0.3806, 0.605], ["Hf", 0.7478, 0.9708, 0.7101], ["Si", 0.4555, 0.9315, 0.6714], ["O", 0.4223, 0.902, 0.9156], ["O", 0.7662, 0.9927, 0.9414], ["Hf", 0.1248, 0.4367, 0.7969], ["O", 0.3259, 0.2876, 0.5532], ["O", 0.0002, 0.5345, 0.5588], ["O", 0.0484, 0.5834, 0.4794], ["O", 0.4675, 0.0785, 0.6588], ["Hf", 0.1169, 0.2127, 0.9178], ["O", 0.1382, 0.1235, 0.4604], ["O", 0.9348, 0.5495, 0.8913], ["Hf", 0.5105, 0.865, 0.7716], ["Si", 0.6602, 0.4604, 0.9084], ["O", 0.209, 0.9097, 0.872], ["O", 0.2419, 0.6696, 0.6928], ["Hf", 0.6488, 0.1192, 0.5433], ["O", 0.2423, 0.0362, 0.6027], ["Hf", 0.8857, 0.8759, 0.5349], ["O", 0.4541, 0.293, 0.9652], ["N", 0.7531, 0.2286, 0.5043], ["N", 0.4979, 0.8353, 0.6333], ["Si", 0.0817, 0.9828, 0.8575], ["N", 0.32, 0.9088, 0.6979], ["O", 0.8136, 0.1314, 0.6755], ["O", 0.7012, 0.869, 0.7685], ["O", 0.9622, 0.4827, 0.7107]]}, "structure_after_r2scan": {"lattice_angstrom": [[10.99, 0.0, 0.0], [0.0, 10.99, 0.0], [0.0, 0.0, 31.032]], "sites_fractional": [["Si", 0.0265, 0.034, 0.4436], ["Si", 0.2325, 0.2242, 0.4313], ["Si", 0.979, 0.4925, 0.4431], ["Si", 0.2845, 0.8026, 0.4408], ["Si", 0.4945, 0.0034, 0.4443], ["Si", 0.7856, 0.2819, 0.4497], ["Si", 0.5154, 0.5244, 0.451], ["Si", 0.7289, 0.7222, 0.4488], ["Ge", 0.1165, 0.3787, 0.3976], ["Si", 0.3821, 0.1217, 0.3934], ["Ge", 0.1223, 0.882, 0.3987], ["Si", 0.3802, 0.6353, 0.4039], ["Ge", 0.6233, 0.375, 0.4064], ["Si", 0.8805, 0.1385, 0.4014], ["Ge", 0.6295, 0.875, 0.4035], ["Si", 0.8676, 0.6263, 0.3995], ["Si", 0.9983, 0.2514, 0.3529], ["Ge", 0.2511, 0.9996, 0.3515], ["Si", 0.9976, 0.749, 0.3556], ["Ge", 0.2545, 0.5068, 0.3564], ["Si", 0.5048, 0.2547, 0.3549], ["Ge", 0.7552, 0.0038, 0.357], ["Si", 0.5033, 0.7526, 0.3561], ["Ge", 0.7459, 0.4978, 0.3553], ["Si", 0.1236, 0.1264, 0.3099], ["Si", 0.3764, 0.3736, 0.3099], ["Si", 0.1236, 0.6264, 0.3099], ["Si", 0.3764, 0.8736, 0.3099], ["Si", 0.6236, 0.1264, 0.3099], ["Si", 0.8764, 0.3736, 0.3099], ["Si", 0.6236, 0.6264, 0.3099], ["Si", 0.8764, 0.8736, 0.3099], ["Si", 0.9986, 0.0014, 0.2666], ["Si", 0.2514, 0.2486, 0.2666], ["Si", 0.9986, 0.5014, 0.2666], ["Si", 0.2514, 0.7486, 0.2666], ["Si", 0.4986, 0.0014, 0.2666], ["Si", 0.7514, 0.2486, 0.2666], ["Si", 0.4986, 0.5014, 0.2666], ["Si", 0.7514, 0.7486, 0.2666], ["Ge", 0.1236, 0.3736, 0.2223], ["Si", 0.3764, 0.1264, 0.2223], ["Ge", 0.1236, 0.8736, 0.2223], ["Si", 0.3764, 0.6264, 0.2223], ["Ge", 0.6236, 0.3736, 0.2223], ["Si", 0.8764, 0.1264, 0.2223], ["Ge", 0.6236, 0.8736, 0.2223], ["Si", 0.8764, 0.6264, 0.2223], ["Si", 0.9986, 0.2486, 0.1771], ["Ge", 0.2514, 0.0014, 0.1771], ["Si", 0.9986, 0.7486, 0.1771], ["Ge", 0.2514, 0.5014, 0.1771], ["Si", 0.4986, 0.2486, 0.1771], ["Ge", 0.7514, 0.0014, 0.1771], ["Si", 0.4986, 0.7486, 0.1771], ["Ge", 0.7514, 0.5014, 0.1771], ["Si", 0.1236, 0.1264, 0.1328], ["Si", 0.3764, 0.3736, 0.1328], ["Si", 0.1236, 0.6264, 0.1328], ["Si", 0.3764, 0.8736, 0.1328], ["Si", 0.6236, 0.1264, 0.1328], ["Si", 0.8764, 0.3736, 0.1328], ["Si", 0.6236, 0.6264, 0.1328], ["Si", 0.8764, 0.8736, 0.1328], ["Si", 0.9992, 0.996, 0.0881], ["Si", 0.2517, 0.249, 0.0885], ["Si", 0.9985, 0.5015, 0.0872], ["Si", 0.2527, 0.7493, 0.0901], ["Si", 0.503, 0.9969, 0.0882], ["Si", 0.7513, 0.2438, 0.0925], ["Si", 0.5004, 0.498, 0.0906], ["Si", 0.7541, 0.7479, 0.0858], ["Ge", 0.1181, 0.3654, 0.0428], ["Si", 0.3799, 0.1262, 0.0454], ["Ge", 0.1229, 0.8649, 0.0429], ["Si", 0.3785, 0.6245, 0.0477], ["Ge", 0.6202, 0.362, 0.0499], ["Si", 0.8678, 0.1197, 0.0472], ["Ge", 0.6255, 0.87, 0.0399], ["Si", 0.8804, 0.628, 0.038], ["Si", 0.9674, 0.2535, 0.0029], ["Ge", 0.2665, 0.9862, 0.0009], ["Si", 0.0067, 0.7527, 0.9909], ["Ge", 0.2253, 0.53, 0.0049], ["Si", 0.5208, 0.2267, 0.0017], ["Ge", 0.733, 0.0233, 0.9944], ["Si", 0.472, 0.7626, 0.0013], ["Ge", 0.7643, 0.4623, 0.0048], ["Si", 0.2191, 0.7974, 0.5377], ["Si", 0.741, 0.716, 0.8762], ["O", 0.2085, 0.2628, 0.9633], ["O", 0.3786, 0.0862, 0.8752], ["Si", 0.4879, 0.7596, 0.9063], ["Si", 0.1122, 0.554, 0.5215], ["O", 0.7534, 0.2238, 0.594], ["O", 0.2174, 0.508, 0.8479], ["O", 0.6538, 0.1562, 0.7281], ["Si", 0.7267, 0.2546, 0.6929], ["O", 0.7596, 0.6665, 0.8278], ["O", 0.216, 0.78, 0.4865], ["O", 0.3954, 0.2492, 0.7233], ["O", 0.1251, 0.8449, 0.6391], ["O", 0.7848, 0.2307, 0.8054], ["O", 0.364, 0.2894, 0.6394], ["Si", 0.9124, 0.4181, 0.8695], ["Si", 0.814, 0.4696, 0.7036], ["O", 0.068, 0.5697, 0.6389], ["O", 0.5954, 0.8039, 0.5602], ["O", 0.5899, 0.2942, 0.6697], ["N", 0.0899, 0.862, 0.5592], ["O", 0.4757, 0.2855, 0.8235], ["Si", 0.999, 0.6839, 0.8956], ["Hf", 0.3486, 0.1506, 0.8181], ["O", 0.5426, 0.2676, 0.5746], ["Hf", 0.7572, 0.7084, 0.7668], ["Si", 0.3186, 0.9759, 0.9006], ["O", 0.6111, 0.7898, 0.8782], ["O", 0.3256, 0.2967, 0.4623], ["O", 0.6188, 0.1332, 0.9818], ["O", 0.6456, 0.5757, 0.6179], ["O", 0.0962, 0.7143, 0.8586], ["Si", 0.4524, 0.2347, 0.6759], ["Si", 0.8477, 0.3428, 0.5247], ["O", 0.1494, 0.1175, 0.8529], ["O", 0.0005, 0.9922, 0.8959], ["O", 0.3489, 0.8368, 0.5561], ["N", 0.9341, 0.4275, 0.8149], ["O", 0.4979, 0.0652, 0.793], ["N", 0.1181, 0.8893, 0.7286], ["Si", 0.3332, 0.3756, 0.5057], ["Si", 0.2533, 0.5713, 0.7233], ["O", 0.9682, 0.98, 0.4868], ["Si", 0.8932, 0.9161, 0.9243], ["O", 0.0282, 0.2832, 0.7615], ["O", 0.7801, 0.3888, 0.6591], ["O", 0.0346, 0.9352, 0.8095], ["O", 0.3873, 0.9023, 0.4552], ["Hf", 0.025, 0.6864, 0.5946], ["O", 0.7667, 0.0004, 0.5516], ["O", 0.5181, 0.7097, 0.9547], ["Hf", 0.2051, 0.264, 0.7311], ["Si", 0.3211, 0.3394, 0.9448], ["O", 0.5633, 0.6937, 0.7643], ["O", 0.9984, 0.0452, 0.6083], ["Si", 0.4954, 0.5616, 0.7658], ["O", 0.8006, 0.7775, 0.4899], ["O", 0.8595, 0.761, 0.5873], ["O", 0.7452, 0.5911, 0.7165], ["O", 0.8836, 0.3649, 0.9859], ["Si", 0.0625, 0.455, 0.6715], ["O", 0.2505, 0.3161, 0.7951], ["O", 0.2518, 0.0804, 0.7671], ["O", 0.5431, 0.9382, 0.7115], ["N", 0.7889, 0.344, 0.7357], ["O", 0.2383, 0.0233, 0.9422], ["Si", 0.9918, 0.8931, 0.7603], ["Hf", 0.2679, 0.6969, 0.8329], ["O", 0.9975, 0.1629, 0.963], ["O", 0.4891, 0.0294, 0.568], ["O", 0.6646, 0.4387, 0.9604], ["O", 0.3018, 0.3181, 0.8931], ["Hf", 0.6205, 0.2627, 0.7808], ["N", 0.889, 0.3926, 0.4713], ["O", 0.0302, 0.327, 0.6486], ["Hf", 0.9259, 0.2105, 0.6138], ["N", 0.8725, 0.7854, 0.8947], ["O", 0.3991, 0.5538, 0.7261], ["O", 0.192, 0.6036, 0.7711], ["O", 0.4112, 0.5659, 0.8089], ["O", 0.3861, 0.6788, 0.8818], ["O", 0.9545, 0.2862, 0.5553], ["O", 0.7731, 0.388, 0.8837], ["Hf", 0.6742, 0.7517, 0.6162], ["O", 0.7631, 0.4365, 0.5527], ["O", 0.308, 0.4817, 0.9576], ["O", 0.3612, 0.8192, 0.7977], ["Hf", 0.3967, 0.43, 0.853], ["Si", 0.4789, 0.881, 0.5775], ["Hf", 0.3765, 0.1723, 0.59], ["Si", 0.1184, 0.9627, 0.6015], ["O", 0.2093, 0.4512, 0.5123], ["O", 0.1639, 0.1243, 0.6948], ["O", 0.0569, 0.6935, 0.9453], ["O", 0.6234, 0.6225, 0.4637], ["O", 0.9424, 0.8776, 0.9724], ["O", 0.0086, 0.3182, 0.8885], ["N", 0.1846, 0.4404, 0.7067], ["Si", 0.8884, 0.3136, 0.7798], ["Si", 0.1931, 0.8227, 0.6865], ["O", 0.1895, 0.6544, 0.5522], ["O", 0.717, 0.6069, 0.9092], ["O", 0.7459, 0.8538, 0.6669], ["O", 0.5398, 0.4551, 0.8882], ["O", 0.3645, 0.8596, 0.9928], ["O", 0.4484, 0.4685, 0.4952], ["Si", 0.2141, 0.0107, 0.7231], ["O", 0.9281, 0.7618, 0.7619], ["O", 0.5559, 0.07, 0.4847], ["O", 0.9005, 0.9924, 0.7397], ["O", 0.5793, 0.4411, 0.7692], ["Hf", 0.6618, 0.3927, 0.6021], ["Hf", 0.745, 0.9859, 0.7086], ["Si", 0.4518, 0.9456, 0.6698], ["O", 0.4286, 0.8914, 0.9134], ["O", 0.7758, 0.9956, 0.9382], ["Hf", 0.1197, 0.4483, 0.7999], ["O", 0.3258, 0.2793, 0.5439], ["O", 0.9963, 0.5512, 0.553], ["O", 0.0577, 0.586, 0.4742], ["O", 0.4621, 0.0931, 0.6562], ["Hf", 0.1095, 0.1939, 0.9149], ["O", 0.1394, 0.1284, 0.4552], ["O", 0.9514, 0.5468, 0.891], ["Hf", 0.5118, 0.8908, 0.7729], ["Si", 0.6723, 0.4679, 0.9099], ["O", 0.2201, 0.9036, 0.8684], ["O", 0.2272, 0.6825, 0.6906], ["Hf", 0.6466, 0.1323, 0.5414], ["O", 0.2389, 0.0456, 0.5985], ["Hf", 0.8822, 0.8849, 0.5321], ["O", 0.4501, 0.2883, 0.9615], ["N", 0.7506, 0.2362, 0.5006], ["N", 0.4967, 0.8521, 0.6308], ["Si", 0.0945, 0.9796, 0.8535], ["N", 0.3122, 0.9233, 0.6925], ["O", 0.8092, 0.1463, 0.6712], ["O", 0.699, 0.883, 0.7671], ["O", 0.9566, 0.4983, 0.7051]]}, "definitions": "The barrier for holes is the channel's valence edge less the insulator's, and that for electrons is the insulator's conduction edge less the channel's. By our own rule, the glass's valence edge passes over one filled level for every 20 anions, which in oxides usually puts it 0.2 to 0.7 eV under the highest, and with nitrogen can put it further. Its conduction edge passes over up to as many empty levels that are spread over fewer than ten atoms.", "run_times": ["r²SCAN and HSE06 on the channel's crystal in our DFT code (8 atoms): 120 s on 16 vCPUs (Intel Xeon).", "melt, quench and vibrations of the glass with PET-MAD, 6 runs (110 atoms): 2,284 to 2,902 s each on 4 vCPUs (AMD EPYC).", "r²SCAN relaxation of the glass in our DFT code, 6 runs (110 atoms): 137 to 365 s each on 16 vCPUs (AMD EPYC, Intel Xeon).", "levels of the glass in our DFT code, once with HSE06 and twice with dielectric-dependent PBE0, 6 runs (110 atoms): 372 to 637 s each on 16 vCPUs (AMD EPYC, Intel Xeon).", "melt and quench of the insulator on the channel with PET-MAD, 10 runs (228 atoms): 1,138 to 1,678 s each on 16 vCPUs (AMD EPYC).", "r²SCAN relaxation of the stack in our DFT code, 10 runs (228 atoms): 170 to 402 s each on 16 vCPUs (AMD EPYC, Intel Xeon)."]}